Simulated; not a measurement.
{"formula": "Sc8Ru2Ga", "space_group": "Imm2", "property": "relaxed structure and formation energy", "method": {"name": "r²SCAN", "program": "dft", "known_error": "On alloys and other crystals with few anions or none in our tests, it missed measured formation enthalpies by 0.05 eV per atom and volumes by 1.5% on average. Its competing phases and elements may have used any of our builds. Put on one zero, their energies agreed within 0.13 meV per atom in nine of ten, but about one magnetic run in fifty ended in another state."}, "notes": ["A learned potential took the relaxation's first steps, and DFT finished it. No distortion of lower symmetry was looked for, except any that an order of spins or orbitals brings, so the crystal may be unstable against one.", "The hull is built from a list of measured and predicted phases of these elements, in the same method. Most of those were relaxed by a learned potential and then loosely by DFT, which in a few left the potential's cell as it was.", "In our tests the cohesive energies of 22 transition metals missed by 0.4 eV per atom on average, and a compound carries its elements' errors in proportion.", "The states at the Fermi level are averaged over about 0.1 eV.", "A label such as Sc1 counts that element's sites, in the structure's order.", "The formation energy is relative to hcp Sc (ferromagnetic in r²SCAN, unlike the real metal; the moments lower that metal by about 40 meV per Sc atom), hcp Ru and α-Ga.", "Our list of phases has no other structure of this formula, so none was compared."], "values": {"formation_energy_eV_per_atom": -0.4, "energy_above_hull_meV_per_atom": 28, "cohesive_energy_eV_per_atom": 4.73, "band_gap_eV": 0.0, "states_at_fermi_level_per_eV_per_atom": 0.73, "unenhanced_sommerfeld_coefficient_mJ_per_K2_per_mol_of_atoms": 1.72, "density_g_per_cm3": 4.62, "volume_Å3_per_atom": 20.63, "magnetic_order": "none", "dimensions_of_bonding": 3, "is_polar": true, "nearest_neighbours_Å": {"Sc–Ru": 2.58, "Sc–Ga": 2.72}, "neighbours": {"Sc1": "1 Ga at 2.72 Å and 10 Sc at 3.02 to 3.41 Å", "Sc2": "2 Ru at 2.75 Å, 8 Sc (2 at 3.02, 2 at 3.27 and 4 at 3.46 Å) and 2 Ga at 3.06 Å", "Sc3": "1 Ga at 2.78 Å, 3 Ru (1 at 2.84 and 2 at 2.95 Å) and 10 Sc at 3.02 to 3.53 Å", "Sc4": "3 Ru (1 at 2.64 and 2 at 2.78 Å) and 8 Sc at 3.02 to 3.53 Å", "Sc5": "1 Ru at 2.58 Å, 10 Sc at 3.03 to 3.41 Å and 2 Ga at 3.06 Å", "Ru": "8 Sc at 2.58 to 2.95 Å", "Ga": "9 Sc (1 at 2.72, 2 at 2.78 and 6 at 3.06 Å)"}, "lowest_mixture_of_other_formulas": [{"formula": "Sc11Ru4", "space_group": "Fm-3m", "share_of_atoms": 0.682, "formation_energy_eV_per_atom": -0.411, "structure_is_from": "the Materials Project"}, {"formula": "Sc2Ga", "space_group": "P6_3/mmc", "share_of_atoms": 0.273, "formation_energy_eV_per_atom": -0.543, "structure_is_by_analogy": true}, {"formula": "Sc", "share_of_atoms": 0.045}], "energy_above_that_mixture_meV_per_atom": 28}, "structure": {"cell": {"a": 4.807, "b": 14.65, "c": 6.443}, "sites": [["Sc", "2a", 0, 0, 0], ["Sc", "2b", 0, 0.5, 0.2155], ["Sc", "4d", 0, 0.166, 0.6317], ["Sc", "4d", 0, 0.2099, 0.0936], ["Sc", "4d", 0, 0.3877, 0.7765], ["Ru", "4d", 0, 0.3301, 0.3976], ["Ga", "2a", 0, 0, 0.4222]], "relaxed_in": "r²SCAN", "before_relaxation": {"source": "a calculated one from the Alexandria database", "space_group": "Imm2", "cell": {"a": 4.801, "b": 14.688, "c": 6.476}, "sites": [["Sc", "2a", 0, 0, 0], ["Sc", "2b", 0, 0.5, 0.2125], ["Sc", "4d", 0, 0.1656, 0.6306], ["Sc", "4d", 0, 0.2096, 0.0909], ["Sc", "4d", 0, 0.388, 0.7767], ["Ru", "4d", 0, 0.3306, 0.3953], ["Ga", "2a", 0, 0, 0.4211]]}}, "notes_on_the_results": {"notes": ["No lower state came from starting with parallel or opposed spins. The first, coarse run had moments, which died in the relaxation."]}, "run_times": {"relaxation_and_ground_state": ["The learned potential PET-MAD, first guess at the structure, which DFT may not use (11 atoms): 11 s on 4 vCPUs (AMD EPYC).", "r²SCAN single point, 7 runs (11 atoms): from 16 s (144 k-points, light settings) to 52 s (144 k-points, spin-polarised, light settings) on 4 vCPUs (AMD EPYC), summing to 4.2 min.", "r²SCAN single point, 5 runs: from 12 s (11 atoms, 432 k-points) to 48 s (22 atoms, 120 k-points, spin-polarised, light settings) on 16 vCPUs (AMD EPYC), summing to 2.8 min.", "r²SCAN relaxation, 2 runs (11 atoms, 200 k-points, spin-polarised, 6 steps): 54 to 64 s each on 16 vCPUs (AMD EPYC).", "r²SCAN single point with band energies (11 atoms, 192 k-points, bands at 175 k-points): 21 s on 16 vCPUs (AMD EPYC).", "Together these used 99 vCPU-minutes."]}}